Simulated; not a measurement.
{"formula": "ZnCr2O6", "space_group": "C2/m", "property": "lattice thermal conductivity", "of": {"temperature_K": 600}, "method": {"name": "the phonons' Boltzmann equation with three-phonon, four-phonon and isotope scattering but none by spins, and wave-like tunnelling between branches, on forces from r²SCAN+U", "program": "The DFT code, phono3py 4.13 and FourPhonon 1.3, with our own scripts for the force constants", "known_error": "In our tests near 300 K, some in PBEsol, crystals that were too anharmonic for this method or had imaginary modes came out at 0.3 to 4 times the measured value."}, "notes": ["The crystal is taken as perfectly ordered, and any mixing of its elements on one kind of site, as in a solid solution, would usually lower the conductivity, and greatly if their masses differ widely.", "The forces are those of the antiferromagnetic state that was calculated, at 0 K. Heat that the spins carry is left out, and so is their scattering of phonons. That scattering would lower the lattice's part, above all where the spins are disordered. In our test at 300 K, MnF₂, MnO and MnTe, and NiO and Fe₂O₃ with a U, came out at 0.7 to 1.4 times their measured conductivities, but Cr₂O₃ at 3.4 times.", "An element's sites are numbered in the order in which the structure lists them.", "Wavevectors q are in the reciprocal axes of the conventional cell.", "The remaining notes are on the crystal's structure and ground state.", "r²SCAN+U can choose the wrong magnetic order, or give one to a crystal that really has none."], "caution": "Some of these results are doubtful; see the notes after them.", "values": {"conductivity_W_per_m_K": null}, "structure": {"cell": {"a": 9.72, "b": 3.531, "c": 6.616, "beta": 101.97}, "sites": [["Zn", "2a", 0, 0, 0], ["Cr", "4i", 0.2409, 0, 0.679], ["O", "4i", 0.093, 0, 0.7484], ["O", "4i", 0.227, 0, 0.3866], ["O", "4i", 0.3802, 0, 0.8833]], "relaxed_in": "r²SCAN+U (U = 1 eV on Cr)", "starting_structure": "a calculated one from the Alexandria database"}, "ground_state": {"method": "r²SCAN+U", "program": "dft", "energy_above_hull_meV_per_atom": 122, "magnetic_order": "antiferromagnetic"}, "notes_on_the_results": {"notes": ["The conductivity isn't settled, since at 600 K the calculated widths of its phonons are on average 16.3% of their frequencies, counting none as over 100%, and we trust this perturbation theory only up to 8%. Without four-phonon scattering, whose calculated rates are unsure once they are so high, the mean width would be 10.8%. The fitted force constants give no imaginary phonon.", "The solution itself came to 1.43 W/(m K), as a mean over directions. That and the figures below may be far off, and count as no values. In our tests, crystals that were too anharmonic mostly came out at 0.4 to 0.9 times their measured conductivities, but CuI at 4 times. The force constants were fitted to the forces in 78 randomly displaced supercells, with Born charges found by perturbation theory with PBEsol+U, on the crystal as relaxed in that, with a U of 2.8 eV on Cr.", "By direction, the solution came to 1.11 W/(m K) along a, 1.65 along b and 1.53 along c.", "The heat capacity is 3.03 MJ/(m³ K). In displacements as large as classical thermal motion's, the cubic forces are 21% of the harmonic ones. The strongest bonds set that figure, which says little of a loosely held atom. Over all the modes, most of which carry little heat, the phonons' widths are on average 16.3% of their frequencies, and would be 10.8% without four-phonon scattering. Four-phonon collisions make 28% of the scattering of those that carry the heat.", "Half of the heat is carried by phonons below 161 cm⁻¹, and nine tenths below 737, in a spectrum that reaches 1025 and whose widest gap runs from 853 to 962. Half is carried by free paths of over 0.77 nm, in modes that hold 4.7% of the heat capacity. Half is carried by phonons that are faster than 2.7 km/s, and half by those that live longer than 0.28 ps. These medians follow whichever modes still carry the heat, so more scattering can raise them.", "By frequency, in steps of 100 cm⁻¹ from zero, the shares of the heat are 44, 9, 9, 7, 5, 5, 10 and 8%, with 4% above 800. By branch, counted from the lowest at each wavevector, the first 6 carry 8, 19, 17, 1, 2 and 2%, and the other 21 together 50%.", "These are the 8 modes with the largest shares of the heat on this mesh of 1,050 wavevectors, each with its number of equivalent wavevectors, its frequency, speed and lifetime, and their joint share: branch 3 at q = (1/5, 0, 0), ×2, 26 cm⁻¹, 4.5 km/s, 7.5 ps, 2.7%; branch 3 at q = (0, 0, 1/7), ×2, 36 cm⁻¹, 4.9 km/s, 5.5 ps, 2.5%; branch 2 at q = (0, 0, 1/7), ×2, 24 cm⁻¹, 3.2 km/s, 11 ps, 2.1%; branch 2 at q = (1/5, 0, 0), ×2, 23 cm⁻¹, 3.6 km/s, 8.3 ps, 1.9%; branch 3 at q = (1/5, 0, −1/7), ×2, 50 cm⁻¹, 5.4 km/s, 2.0 ps, 1.0%; branch 2 at q = (1/5, 0, −1/7), ×2, 27 cm⁻¹, 2.9 km/s, 5.8 ps, 0.8%; branch 3 at q = (0, 1/15, 0), ×2, 38 cm⁻¹, 5.6 km/s, 1.6 ps, 0.8%; branch 2 at q = (1/5, 1/15, 0), ×4, 31 cm⁻¹, 3.6 km/s, 2.1 ps, 0.8%. The modes nearest Γ also stand for the longer waves that the mesh misses, so their shares, and those of the lowest frequencies, depend on the mesh. The four-phonon rates are sampled at random, so the lifetime and share of a mode that is scattered mostly that way can be far off.", "It would be 29% higher without four-phonon scattering, the same with one isotope of each element, and the same by relaxation times, which treat every collision as resisting the flow. Tunnelling between modes gives 47% of it, or 0.67 W/(m K), which is left out of the shares of the heat above. Our own correction for the longest sound waves, which phono3py's mesh samples poorly, gives 4% of the conductivity. In grains of 100 nm, whose walls scatter every phonon, it is 1.39 W/(m K), or 97% as much. That includes 0.67 W/(m K) of tunnelling, which was calculated again with the walls' scattering added to the modes' widths. Of the heat in those grains, tunnelling aside, half is carried below 189 cm⁻¹ and nine tenths below 744, and the lowest three branches carry 42%. With tunnelling, the conductivity within such a grain is 1.06 W/(m K) along a, 1.64 along b and 1.47 along c. Tunnelling isn't calculated again for the mean values without four-phonon scattering and with one isotope of each element, but is held at 0.67 W/(m K).", "By the fitted force constants, the lowest optical mode at Γ is 102 cm⁻¹, moving the atoms mostly along b, with 73% of its kinetic energy on Zn, 16% on Cr and 11% on O; and the lowest mode of the waves that double the cell, at the zone-boundary point q = (1, 0, 0), is 48 cm⁻¹, moving the atoms mostly along b, with 57% of its kinetic energy on Cr and 43% on O (17% on O2 and 15% on O3). A mode can be low because its atoms are heavy, so these shares needn't show which atom is held most loosely.", "At 600 K its phonons are strongly damped. Heat then also shifts their frequencies, which is left out, and can change the value by a third or more.", "A separate calculation of its harmonic spectrum, by frozen waves, found no imaginary mode at its own wavevectors.", "The remaining notes are on the crystal's structure and ground state.", "In our tests on oxides of tetravalent or pentavalent Cr, so narrow a gap in r²SCAN with a U was typically a quarter of HSE06's. So it may be several times too narrow, though the only one that we could set against measurement was too wide."]}, "run_times": {"this_property": ["Drawing of randomly displaced supercells: 2 s on 4 vCPUs (AMD EPYC).", "r²SCAN+U single point, 82 runs (spin-polarised): from 27 s (54 atoms, 18 k-points) to 4.3 min (90 atoms, 18 k-points) on 16 vCPUs, summing to 2.1 h.", "PBEsol+U single point, 4 runs (18 atoms, spin-polarised): from 7 s (24 k-points, light settings) to 13 s (54 k-points) on 4 vCPUs (Intel Xeon), summing to 42 s.", "PBEsol+U single point (18 atoms, 192 k-points, spin-polarised): 26 s on 16 vCPUs (Intel Xeon).", "PBEsol+U search for the lowest filling of the orbitals, 2 runs (18 atoms, 15 k-points, spin-polarised, light settings): 6 to 7 s each on 4 vCPUs (Intel Xeon).", "PBEsol+U relaxation (18 atoms, 90 k-points, spin-polarised, 9 steps): 21 s on 16 vCPUs (Intel Xeon).", "PBEsol+U single point with band energies, 2 runs (18 atoms, 192 k-points, spin-polarised): 19 s (bands at 39 k-points) and 31 s (bands at 169 k-points) on 16 vCPUs (Intel Xeon).", "PBEsol+U DFPT permittivity and Born charges with their ground state (18 atoms, 120 k-points, further k-points of its own for the field's response, spin-polarised): 60 s on 16 vCPUs (Intel Xeon).", "phono3py and FourPhonon, phonon Boltzmann transport with three-phonon scattering and randomly sampled four-phonon processes, after a fit of force constants to given forces (9 atoms, 1,050 three-phonon q-points): 3.1 min on 16 vCPUs (AMD EPYC).", "Together these used 35 vCPU-hours."]}}